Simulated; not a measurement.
{"formula": "PtS2", "space_group": "P-3m1", "property": "the electronic and static permittivities, Born charges and optical vibrations at Γ", "method": {"name": "the dielectric response, starting from the crystal as relaxed in PBEsol", "program": "our DFT code", "run_in": "PBEsol", "as_run": ["Our DFT code calculated the response to a field and the vibrations at Γ by perturbation theory in PBEsol, for the relaxed crystal. The k-mesh may be coarse for the vibrations. It wasn't refined further, since a small error in their forces would change the static permittivity by under 4%."], "by_quantity": ["birefringence: PBEsol, of the electrons alone, at long wavelengths; in size", "refractive index: PBEsol, of the electrons alone, at long wavelengths"], "in_general": "Perturbation theory gives the electronic permittivity and, except in most magnets, the Born charges. Where it can't take the ground state's functional, another stands in. Harmonic vibrations give the ions' part. Against measurements, r²SCAN's electronic permittivity was typically 5% off (HSE06's 2%), at worst 31% high or 66% low, and the top frequency 3%. Across 120 crystals, r²SCAN's static permittivity was typically 4% off below 20, and 21% above. Our DFT code gives the electrons' response and force constants. A repeat uses VASP. Our own scripts take slopes where runs give only forces or Berry phases, impose symmetry and sum rules, find the modes, and apply Gonze and Lee's formulas.", "caveats": ["In our tests r²SCAN's ε∞ was 7% above measurement in GaAs, but 29% in Cu₂O, whose band edge has d states."]}, "caution": "Some of these results are doubtful; see the notes after them.", "structure": {"cell": {"a": 3.572, "c": 4.768}, "sites": [["Pt", "1a", 0, 0, 0], ["S", "2d", "1/3", "2/3", 0.251]], "relaxed_in": "PBEsol", "starting_structure": "a measured one from the Crystallography Open Database"}, "values": {"electronic_permittivity": 23.77, "static_permittivity": 25.3, "refractive_index": 4.876, "birefringence": 0.987, "lowest_optical_vibration_at_Γ_in_cm⁻¹": 298, "highest_vibration_at_Γ_without_the_longitudinal_shift_in_cm⁻¹": 327, "highest_vibration_at_Γ_with_the_longitudinal_shift_in_cm⁻¹": 327}, "notes_on_the_results": {"notes": ["Our DFT code calculated the response to a field and the vibrations at Γ by perturbation theory in PBEsol, for the relaxed crystal. The k-mesh may be coarse for the vibrations. It wasn't refined further, since a small error in their forces would change the static permittivity by under 4%.", "Electronic permittivity ε∞, with the ions held: 26.86 in the plane of a and b and 17.60 along c, with a mean of 23.77. Well below the gap and above the vibrations, the mean gives a refractive index of 4.876, and the birefringence is 0.987, with the lower index for a field along c. In PBEsol, whose gaps are usually too narrow, the least direct gap is only 0.64 eV, so the index and the figures that follow from it may be too large. In our tests r²SCAN's ε∞ was 7% above measurement in GaAs, but 29% in Cu₂O, whose band edge has d states.", "Born charges in e, as means over directions: Pt +1.97 (principal values −0.66, +3.28 and +3.28), S −0.99 (principal values −1.64, −1.64 and +0.33).", "Static permittivity, with the ions free and the cell held: 29.1 in the plane of a and b and 17.7 along c, with a mean of 25.3. Of the 1.51 that the ions add to the mean, 1.49 comes from the vibration at 306 cm⁻¹ (kinetic energy 75% S and 25% Pt). The polar vibrations' mean frequency, weighted by what each adds and taken over inverse squares, is 306 cm⁻¹.", "Optical vibrations at Γ, without the longitudinal shift, in cm⁻¹: 298 (×2), 306* (×2), 322*, 327. Those marked * are infrared-active. The lowest one's kinetic energy is 100% S, and the highest one's 100% S. With the field that a long polar wave brings, the polar vibrations reach 323 cm⁻¹ at most, so the highest frequency is still the 327 of one that isn't polar."], "on_the_method": {"caveats": ["In PBEsol, whose gaps are usually too narrow, the least direct gap is only 0.64 eV, so the index and the figures that follow from it may be too large."]}}, "run_times": {"this_calculation": ["Our DFT code, PBEsol DFPT Γ-point phonons, permittivity and Born charges with their ground state (3 atoms, 864 k-points, 3,024-point non-uniform k-mesh for the field's response in a reduced basis): 5.2 min on 4 vCPUs (AMD EPYC)."]}}